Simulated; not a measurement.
{"formula": "Ta6Si5", "space_group": "Ibam", "property": "relaxed structure and formation energy", "method": {"name": "r²SCAN", "program": "dft", "known_error": "On alloys and other crystals with few anions or none in our tests, it missed measured formation enthalpies by 0.05 eV per atom and volumes by 1.5% on average. Its competing phases and elements may have used any of our builds. Put on one zero, their energies agreed within 0.13 meV per atom in nine of ten, but about one magnetic run in fifty ended in another state."}, "notes": ["A learned potential took the relaxation's first steps, and DFT finished it. No distortion of lower symmetry was looked for, except any that an order of spins or orbitals brings, so the crystal may be unstable against one.", "The values with spin–orbit coupling rest on a further run, with no atom moved. All the others leave it out.", "The hull is built from a list of measured and predicted phases of these elements, in the same method. Most of those were relaxed by a learned potential and then loosely by DFT, which in a few left the potential's cell as it was.", "In our tests the cohesive energies of 22 transition metals missed by 0.4 eV per atom on average, and a compound carries its elements' errors in proportion.", "The states at the Fermi level are averaged over about 0.1 eV.", "A label such as Ta1 counts that element's sites, in the structure's order.", "The formation energy is relative to bcc Ta and diamond Si.", "Our list of phases has no other structure of this formula, so none was compared."], "values": {"formation_energy_eV_per_atom": -0.52, "energy_above_hull_meV_per_atom": 91, "cohesive_energy_eV_per_atom": 6.98, "band_gap_eV": 0.0, "states_at_fermi_level_per_eV_per_atom": 0.44, "unenhanced_sommerfeld_coefficient_mJ_per_K2_per_mol_of_atoms": 1.05, "density_g_per_cm3": 11.97, "volume_Å3_per_atom": 15.47, "magnetic_order": "none", "formation_energy_with_spin_orbit_eV_per_atom": -0.525, "band_gap_with_spin_orbit_eV": 0.0, "states_at_fermi_level_with_spin_orbit_per_eV_per_atom": 0.43, "dimensions_of_bonding": 3, "is_polar": false, "nearest_neighbours_Å": {"Ta–Si": 2.47, "Si–Si": 2.5}, "neighbours": {"Ta1": "6 Si (2 at 2.58, 2 at 2.60 and 2 at 2.70 Å) and 8 Ta (2 at 2.59 and 6 at 3.14 to 3.37 Å)", "Ta2": "7 Si at 2.71 to 2.92 Å and 9 Ta at 3.11 to 3.37 Å", "Ta3": "7 Si at 2.47 to 2.88 Å and 7 Ta at 3.11 to 3.37 Å", "Si1": "2 Si at 2.59 Å and 8 Ta (4 at 2.60 and 4 at 2.89 Å)", "Si2": "7 Ta at 2.47 to 2.88 Å and 3 Si (1 at 2.50 and 2 at 2.93 Å)", "Si3": "9 Ta at 2.54 to 2.92 Å and 2 Si at 2.95 Å"}, "lowest_mixture_of_other_formulas": [{"formula": "Ta5Si3", "space_group": "I4/mcm", "share_of_atoms": 0.727, "formation_energy_eV_per_atom": -0.669, "structure_is_from": "the Materials Project"}, {"formula": "TaSi2", "space_group": "P6_422", "share_of_atoms": 0.273, "formation_energy_eV_per_atom": -0.46, "structure_is_from": "the Materials Project"}], "energy_above_that_mixture_meV_per_atom": 91}, "structure": {"cell": {"a": 7.856, "b": 16.719, "c": 5.181}, "sites": [["Ta", "8g", 0, 0.3102, 0.25], ["Ta", "8j", 0.1156, 0.1448, 0], ["Ta", "8j", 0.2481, 0.4355, 0], ["Si", "4a", 0, 0, 0.25], ["Si", "8j", 0.0867, 0.5626, 0], ["Si", "8j", 0.203, 0.7856, 0]], "relaxed_in": "r²SCAN", "before_relaxation": {"source": "a calculated one from the Open Quantum Materials Database", "space_group": "Ibam", "cell": {"a": 7.889, "b": 16.813, "c": 5.216}, "sites": [["Ta", "8g", 0, 0.31, 0.25], ["Ta", "8j", 0.115, 0.1447, 0], ["Ta", "8j", 0.248, 0.4354, 0], ["Si", "4a", 0, 0, 0.25], ["Si", "8j", 0.0876, 0.5629, 0], ["Si", "8j", 0.2026, 0.7857, 0]]}}, "notes_on_the_results": {"notes": ["The relaxed crystal is itself among the listed phases, one built by analogy with a form of V₆Si₅.", "No lower state came from starting with parallel or opposed spins."]}, "run_times": {"relaxation_and_ground_state": ["The learned potential PET-MAD, first guess at the structure, which DFT may not use (22 atoms): 18 s on 4 vCPUs (AMD EPYC).", "r²SCAN single point, 2 runs (22 atoms): 16 s (24 k-points, spin-polarised) and 17 s (120 k-points, light settings) on 4 vCPUs (AMD EPYC).", "r²SCAN single point, 9 runs: from 9 s (22 atoms, 120 k-points, spin-polarised, light settings) to 36 s (44 atoms, 60 k-points, spin-polarised, light settings) on 16 vCPUs (AMD EPYC), summing to 2.5 min.", "r²SCAN relaxation, 2 runs (22 atoms): 16 s (135 k-points, 6 steps) and 23 s (320 k-points, 4 steps) on 16 vCPUs (AMD EPYC).", "r²SCAN single point with band energies (22 atoms, 135 k-points, bands at 136 k-points): 27 s on 16 vCPUs (AMD EPYC).", "r²SCAN single point with density of states (22 atoms, 72 k-points, 576-point k-mesh for the density of states): 17 s on 16 vCPUs (AMD EPYC).", "r²SCAN+SOC single point with density of states (22 atoms, 72 k-points, 576-point k-mesh for the density of states): 68 s on 16 vCPUs (AMD EPYC).", "Together these used 84 vCPU-minutes."]}}